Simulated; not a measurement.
{"formula": "C8H18N2O12Se2V2", "space_group": "P-1", "property": "altermagnetism and spin splitting", "method": {"name": "r²SCAN+U+rVV10 (U = 1 eV on V)", "program": "dft", "known_error": "Its classing of a given order agreed with a second analysis for all 137 antiferromagnets in our tests, so it is as sure as the calculated order and structure."}, "notes": ["These values belong to the calculated collinear order, which may well not be the real one, and another order would have others.", "The remaining notes are on the crystal's structure and ground state.", "r²SCAN+U+rVV10 can choose the wrong magnetic order, or give one to a crystal that really has none.", "A U can give moments to a compound with one d electron that really has none, as it does the metal SrVO₃, and VO₂, whose ions really pair."], "structure": {"cell": {"a": 6.26, "b": 8.303, "c": 9.215, "alpha": 91.53, "beta": 105.66, "gamma": 107.88}, "sites": [["N", "2i", 0.0326, 0.0472, 0.2085], ["H", "2i", 0.0355, 0.8412, 0.0723], ["H", "2i", 0.0328, 0.1726, 0.1947], ["H", "2i", 0.18, 0.1783, 0.7375], ["H", "2i", 0.2264, 0.9854, 0.6808], ["H", "2i", 0.2622, 0.0388, 0.0827], ["H", "2i", 0.1932, 0.1217, 0.4414], ["H", "2i", 0.2373, 0.9365, 0.3684], ["H", "2i", 0.3356, 0.074, 0.8744], ["H", "2i", 0.3918, 0.1458, 0.331], ["V", "2i", 0.2496, 0.604, 0.8093], ["C", "2i", 0.0537, 0.5926, 0.4863], ["C", "2i", 0.0763, 0.9789, 0.0715], ["C", "2i", 0.1953, 0.0562, 0.7696], ["C", "2i", 0.2296, 0.0635, 0.3474], ["O", "2i", -0.0039, 0.6279, 0.3539], ["O", "2i", 0.0671, 0.3777, 0.1979], ["O", "2i", 0.1925, 0.6943, 0.6011], ["O", "2i", 0.227, 0.4454, 0.9648], ["O", "2i", 0.3979, 0.785, 0.9093], ["O", "2i", 0.4883, 0.5283, 0.7533], ["Se", "2i", 0.2823, 0.5289, 0.1482]], "relaxed_in": "r²SCAN+U+rVV10 (U = 1 eV on V)", "starting_structure": "a measured one from the Crystallography Open Database"}, "values": {"is_altermagnet": false, "largest_spin_moment_within_a_sphere_μB": 0.7}, "ground_state": {"method": "r²SCAN+U+rVV10", "program": "dft", "energy_above_hull_meV_per_atom": 220, "magnetic_order": "antiferromagnetic"}, "notes_on_the_results": {"notes": ["In the calculated order, spins are opposed in all of the V–V pairs at 4.78 Å and in all at 5.30 Å. The real crystal's pattern can be another.", "It isn't an altermagnet, since an inversion takes one spin's atoms to the other's, which makes the two spins' bands the same at every k-point. None of the orders that were searched is one."]}}